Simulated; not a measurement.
{"formula": "HfZrRhZn", "space_group": "P4mm", "property": "Bader charges", "method": {"name": "r²SCAN, with Bader's analysis of the density", "program": "our DFT code", "known_error": "In our tests on over 100 crystals, our DFT code's and VASP's mean charges of an element differed by 0.01 e in the median, and by about 0.3 e at most, in perchlorates, where our DFT code's match a calculation with all the electrons."}, "notes": ["A Bader charge is not an oxidation state: in a salt it's usually smaller, and in an alloy it also counts how the atoms share the space.", "Our own script averages the atoms' charges, and gives any maximum of the density on a bond between two like atoms of a non-metal or metalloid to those atoms.", "Electrons between the atoms, as in an electride, count as an atom's unless the density has a maximum there.", "The values leave out spin–orbit coupling."], "structure": {"cell": {"a": 3.312, "c": 6.476}, "sites": [["Hf", "1a", 0, 0, 0], ["Zr", "1a", 0, 0, 0.4896], ["Rh", "1b", 0.5, 0.5, 0.2298], ["Zn", "1b", 0.5, 0.5, 0.7502]], "relaxed_in": "r²SCAN", "starting_structure": "a calculated one from the Alexandria database"}, "values": {"mean_charges_e": {"Hf": 1.43, "Zr": 1.35, "Rh": -1.72, "Zn": -1.06}, "mean_basin_volumes_Å3": {"Hf": 14.5, "Zr": 15.2, "Rh": 22.3, "Zn": 19.0}}, "ground_state": {"method": "r²SCAN", "program": "our DFT code", "energy_above_hull_meV_per_atom": 81, "magnetic_order": "none"}, "run_times": {"this_property": ["Our DFT code, r²SCAN single point with Bader charges (4 atoms, 2,744 k-points): 31 s on 4 vCPUs (AMD EPYC)."]}}